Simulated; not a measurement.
{"formula": "Cu2MgO4", "space_group": "I4_1/a", "property": "point defect", "of": {"defect": "Mg on Cu's site"}, "method": {"name": "HSE06 supercell at one k-point, with the atoms held where r²SCAN left them after a search in PBEsol, and corrected for its size", "program": "VASP 6.6.1, with our DFT code for the band gap and the permittivities, and pydefect 0.10.1 for the correction"}, "notes": ["Charges from +1 to −1 were calculated, in a supercell of 84 atoms whose images lie 9.7 Å apart. There, at one mean-value k-point, away from Γ, VASP relaxed eight defect structures with PBEsol, and then, with r²SCAN, the best at each charge that the defect held. A relaxation stops, often at its first step in the second functional, once it is predicted to gain under 4 meV more in the first or 8 meV in the second, and that gain is counted. One that runs out of steps may have up to 50 meV left. The size correction (after Kumagai and Oba) uses a static permittivity of 11 to 24 by axis.", "This Mg has no valence electron left to give once the defect's charge is −1, so at +1 the further holes are on the host's atoms. Only the nearest neighbours are listed, so longer bonds may be left out.", "The remaining notes are on the crystal's structure and ground state.", "In our tests on oxides and fluorides of Cu or Ag that is beyond divalent, the gap in r²SCAN was typically 45 to 65% narrower than HSE06's, which may itself be too wide."], "caution": "Some of these results are doubtful; see the notes after them.", "structure": {"origin_choice": 2, "cell": {"a": 5.368, "c": 9.313}, "sites": [["Cu", "8c", 0, 0, 0], ["Mg", "4b", 0, 0.25, 0.625], ["O", "16f", 0.1569, 0.0468, 0.8272]], "relaxed_in": "r²SCAN", "starting_structure": "a calculated one from the Alexandria database"}, "values": {"host_band_gap_eV": 2.12, "stable_charges": [1, -1], "further_charges_may_be_stable": true, "transition_levels": [{"charges": "+1/-1", "above_valence_band_eV": 1.13, "below_conduction_band_eV": 0.99}]}, "ground_state": {"method": "r²SCAN", "program": "our DFT code", "energy_above_hull_meV_per_atom": 12, "magnetic_order": "none"}, "notes_on_the_results": {"notes": ["VASP then ran HSE06 on three of the defect's structures and on the perfect cell, with the atoms held. Those are the states that were stable in r²SCAN or might become so, and the hybrid hasn't tested any other charge. The valence-band top is the perfect cell's highest level, moved by r²SCAN's step from its k-point to the true top, and the gap of 2.1 eV is HSE06's by our DFT code.", "As the Fermi level rises through the gap, the defect's charge goes from +1 to −1. (+1/−1) lies 1.13 eV above the valence-band top and 0.99 eV below the conduction-band bottom. It takes more than one electron at once, but there the charge 0 lies 0.00 eV higher, so near that a negative U isn't shown.", "Counting from the valence-band top, the study from r²SCAN's energies, in the same gap, has (+1/−1) at 1.15 eV.", "At a charge of −1, it has 4 O at 1.94 to 1.97 Å, where Cu had 4 O at 1.83 Å. At a charge of +1, it has 5 O at 1.85 to 2.08 Å, where Cu had 4 O at 1.83 Å, and lies 0.5 Å off the site, and one O atom has moved 0.8 Å off its site, and two O have formed a bond of 1.55 Å.", "At a charge of 0, HSE06 leaves a force of 1.8 eV/Å, net of any in the perfect cell, on an atom of a localised state that misses being stable by 0.00 eV, so that state might gain up to some tenths of an eV by relaxing.", "Not every starting structure settled in the search for a distortion that traps an electron at a charge of +1, so a lower state at a charge of 0 may have been missed."], "on_the_method": {"known_error": "This sort of defect wasn't checked systematically, but donors' levels deeper than 0.1 eV were 0.3 eV from measured ones on average, and anion vacancies' 0.5 eV."}}, "run_times": {"this_property": ["Our DFT code, r²SCAN single point (14 atoms, 75 k-points): 3 s on 4 vCPUs (AMD EPYC).", "Our DFT code, HSE06 single point with band energies (14 atoms, 5×5×5 k-mesh, bands at 1 k-point): 47 s on 16 vCPUs (Intel Xeon).", "Our DFT code, r²SCAN single point with band energies (14 atoms, 128 k-points, bands at 4 k-points): 4 s on 4 vCPUs (AMD EPYC).", "Our DFT code, r²SCAN DFPT Γ-point phonons, permittivity and Born charges with their ground state (14 atoms, 6×6×6 k-mesh, further k-points of its own for the field's response): 47 s on 16 vCPUs (AMD EPYC).", "pydefect, finite-size charge corrections, 12 runs: 2 to 3 s each on 4 vCPUs, summing to 28 s.", "Its runs, timed or not, include those on the perfect crystal, and the semilocal search for the defect's structures."]}}